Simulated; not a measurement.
{"property": "migration barrier of a dopant or an impurity", "host": "TiO2", "host_structure": "anatase", "guest": "N", "defect": "interstitial N", "charge": -1, "unpaired_electrons": 0, "choice_of_charge": "A rough first look in r²SCAN tried the charges +3, +1, −1 and −3, and set aside −3, for which it had no lowest form that held its carriers. This one was taken as the lowest of the rest over part of the gap. It needn't be the stable one at a given Fermi level.", "definition": "The highest point of the lowest path that was found on which the guest can travel without end in at least one direction, counted from the defect's lowest form (a form is a relaxed local minimum), at a fixed charge and spin. As for diffusion in equilibrium, the path needn't pass through that form, though a guest that starts there has to get out of it first. The guest may take a host atom's site while that atom stays beside it (within 3.3 Å for the lowest form, unless the path has a lower one, and about 4.7 Å on the way, or 0.3 Å more in the larger cell). It leaves out the energy to form the defect, and any trapping at others.", "method": "Plane-wave PAW DFT in our DFT code, on the host's r²SCAN lattice, with the supercell fixed and all atoms free. Forms were relaxed from many starts and joined by climbing-image elastic bands, in r²SCAN at 420 eV, in 96 sites with one mean-value k-point. The search then went on from its low forms and hops in 216 sites with one mean-value k-point. In all it took 84 relaxations and 69 bands in r²SCAN. r²SCAN's barrier is from single points on the deciding structures, at 520 eV with 2×2×2 k-points. HSE06's adds to each of those the change from r²SCAN to HSE06 in the 96-site cell, where both relaxed the forms and the bands. HSE06 had no search of its own. The barrier has no spin polarisation. Single points at 420 eV, with the searches' k-points, then tested the lowest form and the highest saddle against r²SCAN's triplet and, if that lay under 2.5 eV above, against a start with opposite spins. Warnings about magnetism can come from those. A charged cell has a uniform background, and no correction, which would nearly cancel in a barrier. There is no zero-point, thermal, spin–orbit or added dispersion term.", "known_errors": "Against measured barriers of interstitials, r²SCAN missed 13 in covalent semiconductors, mostly silicon, by 0.11 eV on average (at worst 0.75 too low); 5 of H, Li and He in TiO₂, SnO₂ and In₂O₃ by 0.42 eV on average (at worst 1.15 too low); and 10 loosely measured ones, most in nitrides, by 0.43 eV on average (at worst 1.15 too low). HSE06 did about as well. None was of a halogen or in HfO₂, ZrO₂ or Al₂O₃, and a measured barrier can include trapping or be along a harder direction. The search can miss a lower form or path. A second one, with other random starts and twice the effort, moved 3 of 97 barriers by over 0.1 eV. VASP, on the same structures, came within 0.02 eV of 18 r²SCAN barriers of closed-shell defects in hosts with a gap, on average, and 0.11 at worst.", "migration_barrier_eV": {"r2SCAN": 2.04, "HSE06": 2.24}, "r2SCAN_barrier_is_for_travel": "within the (0 0 1) plane", "directions": {"about": "These are r²SCAN's as relaxed, and those by extent count from form A. Directions and planes are in the conventional cell, and stand for their equivalents, which together may span more dimensions than one path does. All but the lowest had a lighter search, and so are upper bounds.", "r2SCAN_barriers_by_extent_of_travel_eV": {"within the (0 0 1) plane": 2.05, "in all three dimensions": 2.21}}, "path": {"about": "Structures and energies here are r²SCAN's as relaxed, before the final single points, and energies count from form A. A letter stands for all of a form's copies by symmetry, and a hop may be taken either way. Up to five of the lowest forms are listed, with those on the path. Other atoms than those named may lie well off their sites.", "forms": {"A": {"r2SCAN_energy_eV": 0.0, "is": "N 0.7 Å from a site of O, with a displaced O atom 1.4 Å from it. Nearest to the guest are 1 O at 1.44 Å and 3 Ti at 2.01 to 2.04 Å."}, "B": {"r2SCAN_energy_eV": 0.67, "is": "N on a site of O, with a displaced O atom 1.3 Å from it. Nearest to the guest are 1 O at 1.33 Å and 3 Ti at 1.87 to 1.98 Å."}, "C": {"r2SCAN_energy_eV": 1.76, "is": "N on a site of O, with a displaced O atom 3.1 Å from it. Nearest to the guest are 3 Ti at 1.89 to 1.90 Å."}, "D": {"r2SCAN_energy_eV": 1.77, "is": "N on a site of O, with a displaced O atom 2.9 Å from it. Nearest to the guest are 3 Ti at 1.89 to 1.92 Å."}, "E": {"r2SCAN_energy_eV": 1.79, "is": "N on a site of O, with a displaced O atom 2.6 Å from it. Nearest to the guest are 3 Ti at 1.88 to 1.91 Å."}}, "hops": [{"hop": 1, "between": ["A", "B"], "largest_moves": "O by 1.5 Å and N by 0.7 Å", "r2SCAN_energies_along_it_eV": [0.0, 0.52, 1.26, 0.86, 0.67]}, {"hop": 2, "between": ["A", "A"], "largest_moves": "N by 2.0 Å", "r2SCAN_energies_along_it_eV": [0.0, 0.41, 1.51, 1.95, 2.05, 0.27, 0.0], "is_the_highest": true}], "a_sequence_of_hops_that_repeats": [1, 1, 2], "at_the_highest_saddle": "Nearest to the guest are 1 O at 1.67 Å, 1 Ti at 1.83 Å and 1 O at 1.96 Å."}, "r2SCAN_as_relaxed_by_sites_in_the_supercell_eV": {"96": 2.01, "216": 2.04, "96, for the larger cell's form and saddle": 2.01}, "structures": {"about": "The cells are the host's r²SCAN ones. The atoms are those within 4.5 Å of the guest, in Å from it, as r²SCAN relaxed them. The saddle needn't lie beside the lowest form.", "space_group": "I4_1/amd (141)", "conventional_cell_ang": [[3.778, 0.0, 0.0], [0.0, 3.778, 0.0], [0.0, 0.0, 9.583]], "supercell_ang": [[0.0, 11.334, -9.583], [-11.334, 0.0, -9.583], [-11.334, 0.0, 9.583]], "lowest_form": ["N 0.00 0.00 0.00", "O 0.00 1.44 0.04", "Ti -1.86 0.64 -0.44", "Ti 1.86 0.64 -0.44", "Ti 0.00 0.65 1.94", "O -1.91 0.70 1.58", "O 1.91 0.70 1.58", "O 2.08 -1.29 -0.88", "O -2.08 -1.29 -0.88", "O 0.00 -1.27 2.42", "O 0.00 -3.05 -0.04", "O -1.80 0.64 -2.40", "O 1.80 0.64 -2.40", "O -2.09 2.57 -0.88", "O 2.09 2.57 -0.88", "O 0.00 -1.27 -3.24", "O 0.00 2.57 2.43", "Ti -1.90 -1.26 -2.82", "Ti 1.90 -1.26 -2.82", "Ti -1.90 -3.12 -0.44", "Ti 1.90 -3.12 -0.44", "Ti 0.00 -3.12 1.96", "O -3.78 0.61 -0.01", "O 3.78 0.61 -0.01", "O -1.89 -3.13 1.54", "O 1.89 -3.13 1.54", "O 0.00 0.64 3.95", "O 0.00 2.56 -3.23", "Ti -1.90 2.54 -2.82", "Ti 1.90 2.54 -2.82", "Ti -3.76 0.65 1.96", "Ti 3.76 0.65 1.96", "O 0.00 4.35 -0.04", "O -1.87 -3.15 -2.44", "O 1.87 -3.15 -2.44"], "highest_saddle": ["N 0.00 0.00 0.00", "O -0.96 1.25 0.56", "Ti 1.12 1.44 0.17", "O 1.87 -0.46 -0.39", "Ti 0.99 -2.06 0.23", "Ti 0.93 -0.31 -2.11", "O -0.94 -2.40 0.66", "O 1.12 1.58 -1.84", "O -0.96 -0.28 -2.63", "O 0.98 1.54 2.19", "O -2.88 -0.41 -0.21", "O 0.78 -2.21 -1.75", "Ti -0.89 1.51 2.64", "O -0.95 -0.37 3.04", "O 0.97 -2.13 2.20", "Ti -2.88 1.49 0.18", "O 2.96 1.65 0.69", "O 0.88 3.42 -0.19", "Ti -0.92 -2.27 2.60", "Ti -2.82 -0.39 -2.19", "Ti -2.79 -2.28 0.22", "O -2.86 1.52 -1.78", "O 2.89 -2.43 0.69", "O -2.79 1.58 2.17", "O 2.88 -0.41 -2.67", "O -2.76 -2.27 -1.78", "Ti 0.97 3.43 -2.17", "O 2.88 -0.35 3.03", "Ti 2.87 1.55 2.64", "O 1.00 -4.09 -0.18", "O -2.82 -2.24 2.21", "O 0.96 -0.35 -4.15", "O -2.74 3.39 -0.18", "O -0.92 3.40 -2.59", "Ti 2.87 -2.26 2.62"]}, "warnings_in_any_run_including_those_set_aside": {"cutoff_below_recommended": "The cutoff of 420 eV is below the recommended 500 eV.", "changed_orbitals": "An atom's p, d or f electrons moved to other orbitals or atoms between two SCF runs.", "neb_electronic_states": "The barrier may be based on energies from two different electronic states.", "neb_end_point": "The last end point is at least 0.636 eV higher than another geometry on the same side of the energy maximum, so the barrier from this end point is underestimated.", "lost_moment": "An atom or the cell lost its initial magnetic moment."}, "run_times": ["a first look at one charge, with several r²SCAN relaxations side by side, in our DFT code (97 atoms): 426 s on 16 vCPUs (AMD EPYC).", "a stretch of the search, which is many r²SCAN relaxations and elastic bands, in our DFT code, 3 runs (97 to 217 atoms): 873 to 6,761 s each on 16 vCPUs (AMD EPYC).", "r²SCAN single point, in our DFT code, 2 runs (97 atoms): 24 to 45 s each on 16 vCPUs (AMD EPYC, Intel Xeon).", "r²SCAN single point, at the higher cutoff and on the finer mesh, in our DFT code, 3 runs (217 atoms): 204 to 251 s each on 16 vCPUs (AMD EPYC).", "relaxations in r²SCAN and then in HSE06, in our DFT code (97 atoms): 99 s on 16 vCPUs (AMD EPYC).", "elastic bands in r²SCAN and then in HSE06, with their ends' relaxations, in our DFT code, 2 runs (97 atoms): 489 to 638 s each on 16 vCPUs (AMD EPYC).", "HSE06 single point, in our DFT code (97 atoms): 77 s on 16 vCPUs (AMD EPYC).", "r²SCAN single points that test a closed shell against spin-polarised states, in our DFT code (217 atoms): 458 s on 16 vCPUs (AMD EPYC).", "r²SCAN and HSE06 single points that test a closed shell against spin-polarised states, in our DFT code, 2 runs (97 atoms): 330 to 445 s each on 16 vCPUs (AMD EPYC)."]}